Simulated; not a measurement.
{"formula": "RbTlMnBr4", "space_group": "P2_1/m", "property": "effective masses", "method": {"name": "r²SCAN+U+rVV10 without spin–orbit coupling or phonons, as the bare bands' conductivity masses, averaged over each edge's carriers at 300 K", "program": "The DFT code and BoltzTraP2 26.3.1"}, "notes": ["A carrier's mass is the harmonic mean over directions.", "The distance to the next band is the least at one k-point, among the states within 0.1 eV of the edge.", "The masses are averaged over magnetic domains.", "Spin–orbit coupling on its heavy atoms can change the masses markedly.", "The moments are held in their order, which a real crystal may have lost at 300 K. Another order, even of nearly the same energy, can halve or double a heavy mass.", "These masses can depend strongly on the U, and with the same U two codes differed by a quarter in one of our tests. Real carriers in such a crystal may hop as small polarons, which are left out.", "The remaining notes are on the crystal's structure and ground state.", "In our tests on five chlorides and bromides, the gap in r²SCAN with a U was up to 1.5 eV too narrow.", "With spin–orbit coupling a gap in r²SCAN+U+rVV10 is usually too narrow, so it needn't be nearer the real one than the gap without.", "r²SCAN+U+rVV10 can choose the wrong magnetic order, or give one to a crystal that really has none."], "caution": "Some of these results are doubtful; see the notes after them.", "structure": {"cell": {"a": 7.274, "b": 7.397, "c": 9.394, "beta": 109.56}, "sites": [["Rb", "2e", 0.2001, 0.25, 0.0398], ["Tl", "2e", 0.2811, 0.25, 0.5776], ["Mn", "2e", 0.7869, 0.25, 0.2197], ["Br", "2e", 0.5684, 0.25, 0.3729], ["Br", "2e", 0.6235, 0.25, 0.9378], ["Br", "4f", 0.0234, 0.5077, 0.286]], "relaxed_in": "r²SCAN+U+rVV10 (U = 1.7 eV on Mn)", "starting_structure": "a calculated one from the Alexandria database"}, "values": {"electron_mass_mₑ": 0.96, "electron_masses_by_direction_mₑ": {"at 5° from c": 0.84, "at 5° from the normal to the bc plane": 0.9, "along b": 1.2}, "electron_density_of_states_mass_mₑ": 0.86, "effective_density_of_conduction_states_at_300_K_per_cm3": 2e+19, "distance_to_the_next_conduction_band_of_its_spin_eV": 0.18, "hole_mass_mₑ": 10, "hole_masses_by_direction_mₑ": {"along b": 6.0, "at 13° from c": 14, "at 13° from the normal to the bc plane": 20}, "hole_density_of_states_mass_mₑ": 12, "effective_density_of_valence_states_at_300_K_per_cm3": 1.1e+21, "distance_to_the_next_valence_band_of_its_spin_eV": 0.0}, "ground_state": {"method": "r²SCAN+U+rVV10", "program": "dft", "energy_above_hull_meV_per_atom": 43, "magnetic_order": "antiferromagnetic"}, "notes_on_the_results": {"notes": ["The magnetic cell is twice as large as the crystal's primitive cell. That folds the bands, so the next band can be the same one, brought from another wavevector."], "on_the_method": {"known_error": "We have no test on magnets or on bands as narrow as its holes', whose masses depend strongly on the functional and the U, and whose real carriers often hop as small polarons."}}, "run_times": {"this_property": ["r²SCAN+U+rVV10 single point with band energies, 8 runs (28 atoms, 45 k-points, spin-polarised): from 61 s (bands at 31 k-points) to 4.0 min (bands at 249 k-points) on 16 vCPUs, summing to 17 min.", "BoltzTraP2, band interpolation and Boltzmann transport (28 atoms, 30 bands, 537 irreducible k-points): 21 s on 4 vCPUs (AMD EPYC).", "Together these used 4.5 vCPU-hours."]}}